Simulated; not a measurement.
{"formula": "ZrNi2Ga4", "space_group": "Pnma", "property": "Bader charges", "method": {"name": "r²SCAN, with Bader's analysis of the density", "program": "our DFT code", "known_error": "In our tests on over 100 crystals, our DFT code's and VASP's mean charges of an element differed by 0.01 e in the median, and by about 0.3 e at most, in perchlorates, where our DFT code's match a calculation with all the electrons."}, "notes": ["Sites are numbered by element in the order of the structure's list, and are given only where an element's atoms differ by 0.05 e or more.", "A Bader charge is not an oxidation state: in a salt it's usually smaller, and in an alloy it also counts how the atoms share the space.", "Our own script averages the atoms' charges, and gives any maximum of the density on a bond between two like atoms of a non-metal or metalloid to those atoms.", "Electrons between the atoms, as in an electride, count as an atom's unless the density has a maximum there."], "values": {"mean_charges_e": {"Zr": 1.51, "Ni": -0.74, "Ga": -0.01}, "charges_of_unlike_sites_e": {"Ga1": 0.3, "Ga2": -0.16, "Ga3": -0.04, "Ga4": -0.13}, "mean_basin_volumes_Å3": {"Zr": 14.5, "Ni": 14.3, "Ga": 14.9}}, "structure": {"cell": {"a": 16.291, "b": 4.022, "c": 6.263}, "sites": [["Zr", "4c", 0.1404, 0.25, 0.0058], ["Ni", "4c", 0.2155, 0.25, 0.5244], ["Ni", "4c", 0.4632, 0.25, 0.7442], ["Ga", "4c", 0.0695, 0.25, 0.4875], ["Ga", "4c", 0.3058, 0.25, 0.2245], ["Ga", "4c", 0.316, 0.25, 0.8127], ["Ga", "4c", 0.4667, 0.25, 0.353]], "relaxed_in": "r²SCAN", "starting_structure": "a calculated one from the Alexandria database"}, "ground_state": {"method": "r²SCAN", "program": "our DFT code", "energy_above_hull_meV_per_atom": 34, "magnetic_order": "none"}, "run_times": {"this_property": ["Our DFT code, r²SCAN single point with Bader charges (28 atoms, 216 k-points): 95 s on 16 vCPUs (Intel Xeon)."]}}